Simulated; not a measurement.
{"subject": "Diffusion of one Mn adatom on Cu(111) under 1.5% of biaxial compression", "series": ["Adatoms on Cu(111) under 1.5% of biaxial compression, in which the adatom changes", "Mn adatoms on Cu(111), under strain, in which the biaxial strain changes"], "substrate": "The cell has Cu₆₄ and one adatom, in 9.92 × 9.92 Å at 60°, and is 21.7 Å high. It was cut from the fcc crystal (a = 3.561 Å in r²SCAN+rVV10), with close-packed rows along x, and its lowest 32 atoms are held. The clean slab was relaxed in each semilocal method, also from one random shake, which found nothing lower by over 0.02 eV. No other reconstruction was tried, whatever the real face does.", "method": {"r²SCAN+rVV10": "Plane-wave PAW in the DFT code, with a cutoff of 510 eV (the middle of a smooth one), 3 × 3 k-points centred on Γ, Gaussian smearing of 0.15 eV extrapolated to zero, and a dipole correction. Spin is collinear, with a free moment. Each site and saddle is converged to 0.03 eV/Å on DFT's own forces, and each saddle's DFT curvature along its path is negative or nearly zero, unless a doubt says otherwise. Forces had an SCF tolerance of 1e-6 eV an atom, which is looser than the default. Each energy had the default, and the program's search for lower electronic states.", "PBEsol": "Converged in the same way at its own lattice constant (+0.1%), with a cutoff of 420 eV. Its points began at r²SCAN+rVV10's, and it had no search of its own for other sites or paths.", "RPBE": "Converged in the same way at its own lattice constant (+3.2%), with a cutoff of 420 eV. Its points began at r²SCAN+rVV10's, and it had no search of its own for other sites or paths.", "search": "The learned potential PET-OMat-S v1.0.0, corrected to this case's 10 r²SCAN+rVV10 points, proposed the structures. From 6 unlike places it found 2 sites and traced 1 path between sites, and 4 exchanges with one surface atom, of which DFT followed the lowest if it came within about 0.6 eV of the hops. Every energy here is DFT's, but which sites a saddle joins, and the stability of each point in other directions, rest on that corrected potential. An exchange that DFT didn't follow can still end far below the adatom's lowest site.", "left_out": "The energies have no zero-point or thermal part, and no spin–orbit coupling. The cell is neutral, and the surface has no defects but those named."}, "known_errors": ["No measurement on a strained, capped, alloyed or partly covered metal was compared. Against 87 measured barriers on flat faces, mostly of metals, r²SCAN+rVV10's median error is 26% (0.08 eV), more often too high than too low, which misses our mark of 20%. Between cases that share an adatom or a substrate and differ by over 0.1 eV, it has the right order in 169 of 186 pairs, with a mean error of 47% of the mean difference. The measurements have errors too, and those of different laboratories sometimes differ severalfold. On the 67 that all three have, the median errors are 25% in r²SCAN+rVV10, 26% in PBEsol and 19% in RPBE.", "Against 26 measured adsorption energies of metal atoms, nearly all on metals, r²SCAN+rVV10's median error is 26% (0.53 eV; always guessing the measured median gives 15%), and it binds too strongly in 21. That misses our mark of 10%.", "A harder search from other starts, begun on another potential, was made for 24 random cases of this sort. It changed none of 31 barriers by over 0.03 eV, and 2 more had a value in only one of the searches. Rearranged structures are only met by chance, and it met one over 0.1 eV below the usual search's lowest in 1 of those cases. In one its lowest site was 1.6 eV (20%) higher.", "In 15 random cases on flat metals, two more layers with a finer k-mesh and more vacuum changed barriers by a mean of 0.01 eV (2% of their mean size) and at most 0.03 eV, and adsorption energies by a mean of 0.04 eV (1% or less of their mean size) and at most 0.14 eV. In 1 case the larger cell gave no barrier. In one more the two cells' lowest sites were unlike structures, 2.8 eV apart.", "In 11 random cases on flat metals, a wider cell changed barriers by a mean of 0.01 eV (3% of their mean size) and at most 0.07 eV, and adsorption energies by a mean of 0.04 eV (1% of their mean size) and at most 0.11 eV. In one more the two cells' lowest sites were unlike structures, 1.1 eV apart."], "meanings": "An adsorption energy is from the clean slab and the free atom, and is negative where the atom binds. A barrier for hopping is the highest saddle on the lowest route that was found from the adatom's lowest site to a copy of it, less that site's energy. A structure counts as rearranged, and not as a site, if an atom of the slab has left its place, or if the adatom lies over 2 Å below where it would touch the slab from above (by covalent radii).", "energies_eV": {"barrier for hopping, in the easiest direction": {"r²SCAN+rVV10": 0.026, "PBEsol": 0.026, "RPBE": 0.024}, "adsorption energy": {"r²SCAN+rVV10": -2.677, "PBEsol": -2.814, "RPBE": -1.97}}, "agreement_between_methods": ["The barrier for hopping spans 0.002 eV among these 3 methods, or 8% of their mean size.", "The adsorption energy spans 0.844 eV among these 3 methods, or 34% of their mean size.", "They agree on the sign of each energy that more than one of them gives."], "rates_per_second": {"about": "At 25, 100, 250 and 400 °C, for crossing one copy of that saddle from the site that its barrier counts from, by transition-state theory with no tunnelling or recrossing. Every method takes r²SCAN+rVV10's prefactors, which treat the adatom alone, on a held slab, as a quantum harmonic oscillator. The prefactors haven't been checked against measurements, and an error of 0.1 eV in a barrier changes a rate 49-fold at 25 °C and 5.6-fold at 400 °C.", "hopping, in the easiest direction": {"prefactor": "1.6e12, 1.6e12, 1.6e12, 1.6e12 (from vibrations of 2.2, 2.2 and 5.5 THz at the site, and 2.9 and 5.5 THz across the saddle)", "note": "The barrier is under 3 kT from 25 °C in r²SCAN+rVV10, PBEsol and RPBE. The motion is then no longer by separate hops, and the rate is only a scale.", "r²SCAN+rVV10": "5.8e11, 7.1e11, 9.0e11, 1.0e12", "PBEsol": "5.8e11, 7.1e11, 9.0e11, 1.0e12", "RPBE": "6.3e11, 7.6e11, 9.4e11, 1.1e12", "fastest_over_slowest": "1.1, 1.1, 1, 1"}}, "routes_in_r²SCAN+rVV10": {"barrier for hopping, in the easiest direction": "Routes of this height span the whole plane. On the corrected potential one of them has 2 moves, of 1.4 and 1.4 Å, and advances by (2.5, 0.0) Å."}, "sites_and_saddles_in_r²SCAN+rVV10": {"lowest site": {"place": "an fcc hollow (above no atom of the second layer)", "nearest_neighbours_A": "3 Cu at 2.47", "height_over_the_clean_slab's_outermost_atom_A": 1.96, "most_displaced_atom_of_the_slab": "Cu, by 0.04 Å", "adatom's_Bader_charge_e": 0.6, "adatom's_Hirshfeld_moment_muB": 4.86, "cell's_moment_muB": 5.03, "change_in_the_work_function_eV": -0.87, "atoms_around_the_adatom_A": "Mn 0.00 0.00 0.00; Cu -1.26 -0.73 -1.99; Cu 0.00 1.46 -1.99; Cu 1.27 -0.73 -1.99; Cu -2.47 1.43 -1.93; Cu 0.00 -2.85 -1.92; Cu 2.47 1.43 -1.93"}, "saddle of the hop": {"energy_over_the_lowest_site_eV": 0.026, "place": "a bridge", "nearest_neighbours_A": "2 Cu at 2.41, 1 Cu at 2.80, 1 Cu at 2.87", "height_over_the_clean_slab's_outermost_atom_A": 1.95, "most_displaced_atom_of_the_slab": "Cu, by 0.10 Å", "adatom's_Bader_charge_e": 0.6, "adatom's_Hirshfeld_moment_muB": 4.87, "cell's_moment_muB": 5.02, "change_in_the_work_function_eV": -0.87, "adatom's_rough_share_of_the_motion_along_the_path": 0.99, "atoms_around_the_adatom_A": "Mn 0.00 0.00 0.00; Cu -1.30 0.05 -2.03; Cu 1.29 0.05 -2.03; Cu 0.00 -2.06 -1.88; Cu 0.00 2.16 -1.89; Cu 2.49 -2.10 -1.94; Cu -2.49 -2.10 -1.94; Cu 2.48 2.20 -1.94; Cu -2.49 2.20 -1.94; Cu 0.00 -0.66 -4.04"}, "other site 1": {"energy_over_the_lowest_site_eV": 0.01, "place": "an hcp hollow (above an atom of the second layer)", "nearest_neighbours_A": "1 Cu at 2.46, 2 Cu at 2.47", "height_over_the_clean_slab's_outermost_atom_A": 1.96, "most_displaced_atom_of_the_slab": "Cu, by 0.04 Å", "adatom's_Bader_charge_e": 0.61, "adatom's_Hirshfeld_moment_muB": 4.86, "cell's_moment_muB": 5.02, "change_in_the_work_function_eV": -0.87, "atoms_around_the_adatom_A": "Mn 0.00 0.00 0.00; Cu -1.25 0.72 -1.99; Cu 1.28 0.72 -1.99; Cu 0.02 -1.47 -1.99; Cu 0.01 2.84 -1.93; Cu -2.46 -1.44 -1.93; Cu 2.49 -1.44 -1.93; Cu 0.01 -0.01 -4.05"}}, "clean_surface": {"work_function_eV": {"r²SCAN+rVV10": 4.97, "PBEsol": 4.97, "RPBE": 4.64}, "top_layer's_d_band_centre_from_the_Fermi_level_eV": {"r²SCAN+rVV10": {"Cu": -2.69}}}, "free_atom": {"moment_muB": {"r²SCAN+rVV10": 5.0, "PBEsol": 5.0, "RPBE": 5.0}}, "run_times": ["r²SCAN+rVV10 relaxation of a bulk metal in the DFT code (1 atoms): 8 s on 8 vCPUs (AMD EPYC).", "r²SCAN+rVV10 relaxation of a clean slab (64 atoms): 375 s on 16 vCPUs (AMD EPYC).", "search for sites and paths on the learned potential PET-OMat-S v1.0.0 (65 atoms): 188 s on 8 vCPUs (Intel Xeon).", "r²SCAN+rVV10 single points that steer the search in the DFT code, 4 runs (65 atoms): 94 to 393 s each on 16 vCPUs (AMD EPYC 9755, Intel Xeon 6975P-C, Intel Xeon Platinum 8488C).", "search for sites and paths on the learned potential PET-OMat-S v1.0.0, corrected to the DFT points so far, 2 runs (65 atoms): 113 to 200 s each on 8 vCPUs (AMD EPYC).", "r²SCAN+rVV10 points that settle a minimum, and its search for lower states, in the DFT code, 2 runs (65 atoms): 286 to 312 s each on 16 vCPUs (AMD EPYC).", "r²SCAN+rVV10 points that settle a saddle, and its search for lower states, in the DFT code (65 atoms): 359 s on 16 vCPUs (AMD EPYC).", "r²SCAN+rVV10 single point of a clean slab, with the search for lower states, in the DFT code (64 atoms): 448 s on 16 vCPUs (AMD EPYC).", "r²SCAN+rVV10 states of a free atom in the DFT code (1 atoms): 39 s on 8 vCPUs (AMD EPYC).", "r²SCAN+rVV10 single points for the adatom's vibrations in the DFT code, 2 runs (65 atoms): 340 to 363 s each on 16 vCPUs (AMD EPYC).", "PBEsol relaxation of a bulk metal in the DFT code (1 atoms): 7 s on 8 vCPUs (AMD EPYC).", "PBEsol relaxation of a clean slab, 2 runs (64 atoms): 14 to 215 s each on 16 vCPUs (AMD EPYC).", "PBEsol single point of a clean slab, with the search for lower states, in the DFT code (64 atoms): 183 s on 16 vCPUs (AMD EPYC).", "PBEsol states of a free atom in the DFT code (1 atoms): 10 s on 8 vCPUs (AMD EPYC).", "PBEsol points that settle a minimum, and its search for lower states, in the DFT code, 2 runs (65 atoms): 363 to 385 s each on 16 vCPUs (Intel Xeon).", "PBEsol points that settle a saddle, and its search for lower states, in the DFT code (65 atoms): 224 s on 16 vCPUs (Intel Xeon).", "RPBE relaxation of a bulk metal in the DFT code (1 atoms): 6 s on 8 vCPUs (AMD EPYC).", "RPBE relaxation of a clean slab, 2 runs (64 atoms): 24 to 195 s each on 16 vCPUs (AMD EPYC).", "RPBE single point of a clean slab, with the search for lower states, in the DFT code (64 atoms): 233 s on 16 vCPUs (AMD EPYC).", "RPBE states of a free atom in the DFT code (1 atoms): 13 s on 8 vCPUs (AMD EPYC).", "RPBE points that settle a minimum, and its search for lower states, in the DFT code, 2 runs (65 atoms): 573 to 652 s each on 16 vCPUs (Intel Xeon).", "RPBE points that settle a saddle, and its search for lower states, in the DFT code (65 atoms): 263 s on 16 vCPUs (AMD EPYC)."]}